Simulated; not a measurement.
{"material": "amorphous SiO₂/largely crystalline HfO₂ with an oxide layer of 75% Al and 25% Ce", "family": "dipole layers between amorphous silica and largely crystalline hafnia", "design": {"dopant": "Al", "codopant": "Ce", "share": 25}, "added_cations_1e14_per_cm2": {"Al": 5.44, "Ce": 1.81}, "method": "Learned potentials made this structure. NEP89 quenched the two films, and PET-MAD relaxed them, and then, with every mass set to 25 u, melted the middle of the stack at 5000 K, held it at 3200 K for 4.5 ps, cooled it to 1400 K in 9 ps and then to 100 K, and relaxed it. r²SCAN at 500 eV (PAW, Γ point, dipole correction) then relaxed it for up to 12 steps, towards 0.12 eV/Å. Atoms tagged 0 stayed where the potentials put them, and those tagged 2 moved as one body. The undoped stacks' and crystalline oxides' values were calculated beforehand in the DFT code, with the same PAW files. A threshold shift is the vacuum step of a blank, which is the same stack with a layer of HfO₂, less this stack's.", "check_against_measurements": "This method missed its check: for six elements, differences between mean shifts were 0.32 V off, where 0.25 was allowed and predicting no change gives 0.44. That supports a large change's direction, and not its size. The other quantities are unchecked. Measured with Al alone, in other stacks: +40 mV for each 10¹⁴/cm² (Suarez-Segovia et al., IEEE Electron Device Letters), and +0.12 V for 0.56 nm of its oxide (Zheng et al., IEEE Transactions on Electron Devices, 2022). No measured shift was compared for Ce.", "limits": "There is no silicon channel, gate metal or fixed charge, and the layer was put at the interface by hand. The potentials have no explicit long-range electrostatics. PET-MAD's energies favour large dipoles more than r²SCAN's do, so it probably exaggerates differences between layers. The slab's free faces can set its gap. The melt's height is fixed by an assumed volume for each oxide, which the added thickness mostly repeats.", "note": "This is one small glass. Its step scatters from glass to glass by 0.6 to 1.2 V, depending on the layer, so only the mean of many is a prediction. A state's shares are as the DFT code divides it among the atoms, and another division would give other shares.", "zero_of_the_shifts": "The blank only adds HfO₂ to HfO₂, which should shift nothing, yet its vacuum step lies 0.26 ± 0.05 V from that of the stack with no layer, for an unknown cause. So the zero of these shifts is unsure by about that much, and those from the blank were mostly more negative than the measured ones. This layer's mean shift is negative from the blank and positive from the stack with no layer, so the calculation doesn't show which way it moves a threshold.", "threshold_shift_of_all_cells_V": {"mean": -0.021, "standard_error": 0.073, "cells": 122, "mean_from_the_stack_with_no_layer": 0.248}, "r2SCAN": {"vacuum_step_hafnia_less_silica_eV": -1.59, "slab_gap_eV": 1.756, "highest_filled_state_shares": {"O": 0.94, "Si": 0.02, "Hf": 0.0, "Ce": 0.03, "Al": 0.01}, "lowest_empty_state_shares": {"O": 0.04, "Si": 0.0, "Hf": 0.0, "Ce": 0.96, "Al": 0.0}, "threshold_shift_V": 0.419, "largest_force_left_eV_per_angstrom": 0.061, "dopants": {"Al": {"effective_coordination_number": 4.17, "oxygen_bond_angstrom": 1.794, "share_of_its_oxygens_on_Si": 0.52, "share_of_its_oxygens_on_Hf": 0.6}, "Ce": {"effective_coordination_number": 4.63, "oxygen_bond_angstrom": 2.224, "share_of_its_oxygens_on_Si": 0.5, "share_of_its_oxygens_on_Hf": 0.5}}, "Si_O_Si_bridges": 39, "oxygens_on_one_Si": 18, "O_O_bonds": 0}, "structure_from_the_learned_potentials": {"cell_angstrom": [10.5, 10.5, 29.0], "elements": "O O O O O Si Si O O O O O O O Si O O Si O O O Si Si Si Si O O Si O O O Si O Si O O O O O O O Si O O O Si O Si O O Si Si O O Si O Si O O Si Si O O O Si O Si O O Si O Si Hf Hf Hf Hf Hf O O O O Hf O O Hf O Hf Hf Hf O O O O Hf O Hf O O O O O O O O O O O O O O O Hf Hf O Hf O Hf O O O Hf O Hf O O O O Hf O Hf O Hf Hf Hf O O O O O O O O O Hf O O O Ce Al O O Al O Ce Al Al O O O O O Al Al O O", "tags": "111011110011111000011110100010110000011011011000010000010010110001100001212121212122212122111222111222212211211212212212111122111111212212212211111111111111111111111", "positions_angstrom": [[1.093, 6.524, 16.232], [2.555, 8.24, 11.003], [1.998, 4.739, 10.309], [6.349, 4.383, 5.95], [6.868, 8.723, 9.76], [2.875, 7.767, 12.548], [1.393, 5.396, 11.694], [4.26, 8.292, 13.213], [3.03, 7.819, 6.302], [0.044, 4.913, 8.68], [10.478, 0.313, 10.096], [1.12, 2.118, 11.558], [0.107, 6.353, 11.521], [5.319, 4.758, 11.226], [0.089, 7.815, 16.295], [4.617, 9.996, 6.47], [5.6, 1.878, 5.956], [1.66, 4.864, 8.736], [2.139, 3.711, 7.704], [2.7, 6.134, 12.355], [7.895, 5.416, 11.042], [4.178, 3.878, 14.457], [2.514, 9.131, 9.64], [7.954, 4.515, 6.214], [6.593, 5.02, 10.206], [3.749, 8.804, 8.651], [10.024, 2.492, 7.635], [2.183, 3.877, 6.083], [6.734, 3.389, 9.699], [4.959, 3.397, 8.029], [3.219, 10.359, 15.941], [0.342, 2.792, 12.818], [3.728, 3.622, 5.653], [8.817, 10.15, 6.35], [9.662, 0.844, 5.618], [1.021, 2.878, 5.488], [1.15, 9.013, 8.648], [4.085, 3.101, 12.985], [6.316, 6.21, 9.151], [2.187, 6.271, 8.141], [0.912, 4.295, 12.801], [5.133, 3.213, 11.766], [5.723, 0.973, 8.428], [9.337, 8.578, 10.086], [2.507, 0.14, 10.275], [6.803, 7.678, 8.501], [1.872, 5.429, 5.675], [10.202, 9.527, 9.132], [5.679, 7.827, 7.332], [1.837, 7.871, 13.847], [5.149, 3.364, 6.401], [10.038, 2.383, 6.008], [9.385, 9.998, 7.851], [8.171, 4.303, 7.829], [5.798, 0.552, 6.846], [4.656, 2.239, 10.534], [9.48, 3.697, 8.577], [8.848, 3.365, 5.468], [9.782, 8.125, 14.935], [4.233, 8.568, 7.137], [8.03, 9.213, 10.852], [9.167, 2.95, 9.965], [7.244, 10.468, 6.467], [8.555, 5.945, 5.697], [9.135, 7.288, 6.417], [1.008, 10.234, 12.544], [5.51, 2.422, 9.169], [8.223, 7.359, 7.776], [0.26, 7.228, 6.594], [1.817, 6.752, 6.63], [8.934, 8.699, 5.615], [1.189, 0.573, 11.144], [0.939, 1.367, 23.096], [5.238, 4.939, 19.431], [3.533, 3.117, 22.011], [10.34, 8.569, 19.415], [8.782, 6.617, 21.988], [3.665, 10.16, 19.843], [2.417, 4.866, 21.716], [9.842, 0.724, 16.792], [7.662, 4.868, 21.703], [2.69, 3.338, 18.164], [4.904, 3.121, 23.485], [7.346, 10.111, 23.521], [6.198, 1.366, 23.107], [9.023, 10.074, 19.787], [3.534, 6.619, 22.008], [7.554, 4.022, 13.716], [8.78, 10.117, 21.987], [2.091, 3.115, 23.532], [3.594, 7.018, 15.937], [1.669, 8.005, 18.799], [5.962, 0.511, 15.978], [6.199, 4.867, 23.105], [10.148, 3.117, 23.463], [0.943, 4.864, 23.098], [9.562, 7.773, 17.591], [8.717, 10.415, 14.396], [8.014, 2.873, 15.216], [4.944, 1.373, 21.526], [4.944, 8.367, 21.524], [7.347, 6.617, 23.519], [2.089, 6.617, 23.525], [0.868, 10.404, 18.973], [7.663, 8.366, 21.7], [10.191, 1.37, 21.506], [6.253, 10.198, 19.385], [9.053, 4.764, 17.949], [10.191, 8.371, 21.508], [3.614, 3.206, 19.866], [3.97, 2.77, 15.657], [6.2, 8.364, 23.103], [7.834, 6.549, 18.277], [7.347, 3.118, 23.521], [0.943, 8.368, 23.096], [3.918, 6.618, 19.726], [3.532, 10.12, 22.008], [4.903, 10.12, 23.48], [6.847, 8.254, 14.78], [2.088, 10.118, 23.529], [2.537, 9.877, 17.971], [9.32, 6.633, 19.833], [5.129, 1.238, 19.505], [6.573, 7.939, 17.682], [10.15, 6.618, 23.462], [4.903, 6.619, 23.484], [1.62, 5.135, 18.603], [5.416, 8.383, 19.349], [1.091, 9.101, 16.523], [2.876, 6.65, 17.854], [8.954, 3.096, 19.849], [10.358, 4.618, 19.379], [8.78, 3.118, 21.988], [9.782, 1.238, 18.763], [2.415, 1.369, 21.713], [10.191, 4.865, 21.51], [8.534, 5.694, 13.588], [2.418, 8.371, 21.715], [4.941, 4.872, 21.525], [6.168, 3.023, 19.497], [10.147, 10.123, 23.462], [7.662, 1.366, 21.71], [4.029, 8.498, 17.849], [7.975, 1.101, 15.925], [0.664, 1.973, 14.193], [6.694, 2.75, 12.218], [9.196, 2.757, 12.621], [0.629, 10.405, 14.639], [8.943, 6.407, 12.034], [2.936, 4.847, 14.722], [7.928, 1.856, 17.865], [8.347, 8.703, 14.057], [6.515, 6.615, 19.848], [4.978, 8.602, 15.347], [4.357, 1.186, 16.164], [8.243, 2.108, 11.206], [5.71, 4.459, 14.388], [6.681, 4.894, 17.984], [7.927, 0.304, 11.124], [3.978, 4.849, 17.795], [8.234, 8.252, 12.261], [2.288, 6.441, 14.85], [7.679, 3.466, 18.517], [3.74, 1.42, 17.897], [0.78, 2.757, 18.666]]}, "structure_after_r2SCAN": {"cell_angstrom": [10.5, 10.5, 29.0], "elements": "O O O O O Si Si O O O O O O O Si O O Si O O O Si Si Si Si O O Si O O O Si O Si O O O O O O O Si O O O Si O Si O O Si Si O O Si O Si O O Si Si O O O Si O Si O O Si O Si Hf Hf Hf Hf Hf O O O O Hf O O Hf O Hf Hf Hf O O O O Hf O Hf O O O O O O O O O O O O O O O Hf Hf O Hf O Hf O O O Hf O Hf O O O O Hf O Hf O Hf Hf Hf O O O O O O O O O Hf O O O Ce Al O O Al O Ce Al Al O O O O O Al Al O O", "tags": "111011110011111000011110100010110000011011011000010000010010110001100001212121212122212122111222111222212211211212212212111122111111212212212211111111111111111111111", "positions_angstrom": [[1.243, 6.418, 15.788], [2.531, 8.218, 10.896], [2.026, 4.809, 10.315], [6.349, 4.383, 5.95], [6.858, 8.765, 9.71], [2.971, 7.881, 12.412], [1.345, 5.435, 11.663], [4.474, 8.23, 12.859], [3.03, 7.819, 6.302], [0.044, 4.913, 8.68], [10.481, 0.356, 10.031], [1.165, 2.188, 11.442], [0.072, 6.386, 11.478], [5.286, 4.684, 11.256], [0.283, 7.714, 15.905], [4.617, 9.996, 6.47], [5.6, 1.878, 5.956], [1.66, 4.864, 8.736], [2.139, 3.711, 7.704], [2.599, 6.207, 12.465], [7.839, 5.312, 11.183], [4.257, 3.787, 14.372], [2.508, 9.165, 9.581], [7.954, 4.515, 6.214], [6.567, 4.996, 10.25], [3.749, 8.804, 8.651], [10.024, 2.492, 7.635], [2.183, 3.877, 6.083], [6.722, 3.407, 9.684], [4.959, 3.397, 8.029], [3.331, 10.31, 15.579], [0.407, 2.8, 12.754], [3.728, 3.622, 5.653], [8.817, 10.15, 6.35], [9.662, 0.844, 5.618], [1.021, 2.878, 5.488], [1.15, 9.013, 8.648], [4.178, 2.889, 12.982], [6.354, 6.232, 9.233], [2.187, 6.271, 8.141], [0.902, 4.331, 12.759], [5.194, 3.112, 11.75], [5.723, 0.973, 8.428], [9.345, 8.569, 10.055], [2.543, 0.187, 10.162], [6.803, 7.678, 8.501], [1.872, 5.429, 5.675], [10.202, 9.527, 9.132], [5.679, 7.827, 7.332], [2.088, 8.119, 13.766], [5.149, 3.364, 6.401], [10.038, 2.383, 6.008], [9.385, 9.998, 7.851], [8.171, 4.303, 7.829], [5.798, 0.552, 6.846], [4.682, 2.18, 10.514], [9.48, 3.697, 8.577], [8.848, 3.365, 5.468], [9.986, 8.134, 14.57], [4.233, 8.568, 7.137], [8.025, 9.203, 10.789], [9.16, 2.961, 9.962], [7.244, 10.468, 6.467], [8.555, 5.945, 5.697], [9.135, 7.288, 6.417], [1.095, 10.263, 12.368], [5.521, 2.418, 9.153], [8.223, 7.359, 7.776], [0.26, 7.228, 6.594], [1.817, 6.752, 6.63], [8.934, 8.699, 5.615], [1.229, 0.646, 11.017], [1.223, 1.198, 22.63], [5.487, 4.768, 18.974], [3.817, 2.948, 21.545], [10.578, 8.394, 18.967], [9.066, 6.448, 21.522], [3.988, 9.938, 19.423], [2.701, 4.697, 21.25], [10.075, 0.603, 16.434], [7.946, 4.699, 21.238], [2.975, 3.198, 17.648], [5.188, 2.952, 23.019], [7.63, 9.942, 23.055], [6.482, 1.196, 22.642], [9.278, 9.903, 19.351], [3.818, 6.45, 21.543], [7.644, 4.027, 13.61], [9.064, 9.948, 21.521], [2.374, 2.946, 23.066], [3.799, 6.853, 15.492], [1.922, 7.835, 18.441], [6.126, 0.488, 15.641], [6.483, 4.698, 22.639], [10.432, 2.948, 22.997], [1.227, 4.695, 22.632], [9.736, 7.621, 17.166], [8.91, 10.448, 14.085], [8.107, 2.86, 15.094], [5.227, 1.204, 21.06], [5.228, 8.198, 21.058], [7.631, 6.448, 23.053], [2.373, 6.448, 23.059], [1.134, 10.259, 18.647], [7.947, 8.197, 21.234], [10.475, 1.201, 21.04], [6.538, 10.004, 18.94], [9.298, 4.579, 17.504], [10.475, 8.202, 21.042], [3.915, 3.09, 19.378], [4.03, 2.71, 15.623], [6.484, 8.195, 22.637], [8.047, 6.369, 17.819], [7.631, 2.949, 23.055], [1.226, 8.199, 22.63], [4.171, 6.475, 19.283], [3.816, 9.951, 21.542], [5.187, 9.951, 23.014], [7.026, 8.347, 14.579], [2.372, 9.949, 23.063], [2.79, 9.749, 17.658], [9.576, 6.456, 19.374], [5.486, 1.088, 19.062], [6.752, 7.734, 17.232], [10.434, 6.449, 22.996], [5.187, 6.45, 23.018], [1.875, 4.971, 18.097], [5.648, 8.217, 18.905], [1.269, 8.97, 16.266], [3.103, 6.494, 17.425], [9.25, 2.941, 19.403], [10.631, 4.462, 18.906], [9.064, 2.949, 21.522], [10.068, 1.096, 18.42], [2.699, 1.2, 21.247], [10.475, 4.696, 21.044], [8.606, 5.714, 13.622], [2.702, 8.202, 21.249], [5.225, 4.703, 21.059], [6.473, 2.89, 19.101], [10.431, 9.954, 22.996], [7.946, 1.197, 21.244], [4.25, 8.358, 17.381], [8.14, 1.028, 15.633], [0.821, 1.99, 14.087], [6.76, 2.678, 12.168], [9.262, 2.743, 12.573], [0.86, 10.373, 14.478], [8.92, 6.4, 12.038], [2.97, 4.682, 14.573], [8.142, 1.634, 17.578], [8.513, 8.762, 13.846], [6.775, 6.443, 19.404], [5.104, 8.499, 15.022], [4.513, 1.067, 15.86], [8.291, 2.062, 11.191], [5.768, 4.39, 14.284], [6.92, 4.708, 17.511], [7.956, 0.28, 11.095], [4.25, 4.756, 17.352], [8.225, 8.198, 12.145], [2.433, 6.34, 14.426], [7.951, 3.314, 18.073], [3.99, 1.195, 17.592], [1.075, 2.606, 18.224]]}, "run_times": ["melt and quench of 2 cells with the learned potential PET-MAD, 64 runs (165 atoms): 2,062 to 5,563 s each on 4 vCPUs (AMD EPYC, Intel Xeon).", "r²SCAN relaxation, 128 runs (165 atoms): 349 to 7,947 s each on 16 vCPUs (AMD EPYC, Intel Xeon).", "HSE06 single point, 4 runs (165 atoms): 695 to 924 s each on 16 vCPUs (AMD EPYC)."]}